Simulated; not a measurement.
{"formula": "SrCuSn", "space_group": "Imm2", "property": "Mössbauer parameters", "of": {"nucleus": "119Sn"}, "method": {"name": "r²SCAN", "program": "dft", "known_error": "In our tests its isomer shifts missed 27 measured ones by 0.12 mm/s on average, and its splittings were typically a quarter off, and too large for tin(II)."}, "notes": ["The parameters are for atoms at rest. Velocities are for the γ ray of 23.87 keV. The splitting has the sign of eQVzz, for the excited level's tabulated quadrupole moment Q of −132 mb (Stone, IAEA, INDC(NDS)-0833, 2021). A site's number counts its element's sites in the structure's order.", "The isomer shift is against CaSnO₃ or SnO₂, from the density at the nucleus by a straight line that is fitted to the measured shifts of 27 sites. How well it ranks similar crystals hasn't been tested.", "Spin–orbit coupling is left out, which can move the gradients at and beside Sn. In our tests it moved some heavy elements' by next to nothing, and Bi's in Bi₂Se₃ by over half."], "values": {"sites": {"Sn1": {"isomer_shift_mm_per_s": 1.88, "quadrupole_splitting_mm_per_s": -0.88, "Vzz_1e21_V_per_m2": 10.1, "asymmetry": 0.55, "Vzz_axis": "at 58° to its shortest bond (to Cu)"}, "Sn2": {"isomer_shift_mm_per_s": 1.91, "quadrupole_splitting_mm_per_s": -1.0, "Vzz_1e21_V_per_m2": 12.1, "asymmetry": 0.17, "Vzz_axis": "at 75° to its shortest bond (to Cu)"}, "Sn3": {"isomer_shift_mm_per_s": 1.89, "quadrupole_splitting_mm_per_s": -1.31, "Vzz_1e21_V_per_m2": 15.7, "asymmetry": 0.15, "Vzz_axis": "towards a neighbouring Sn"}}, "mean_isomer_shift_mm_per_s": 1.9}, "structure": {"cell": {"a": 4.702, "b": 23.51, "c": 8.062}, "sites": [["Sr", "2a", 0, 0, 0], ["Sr", "2b", 0, 0.5, 0.0935], ["Sr", "4d", 0, 0.1643, 0.0946], ["Sr", "4d", 0, 0.3293, 0.0028], ["Cu", "4d", 0, 0.0731, 0.3861], ["Cu", "4d", 0, 0.2281, 0.7173], ["Cu", "4d", 0, 0.3946, 0.3816], ["Sn", "4d", 0, 0.1032, 0.7114], ["Sn", "4d", 0, 0.2698, 0.3859], ["Sn", "4d", 0, 0.4351, 0.7157]], "relaxed_in": "r²SCAN", "starting_structure": "a guess, made by putting other elements into another crystal's structure, and relaxing or resizing it with learned potentials"}, "ground_state": {"method": "r²SCAN", "program": "dft", "energy_above_hull_meV_per_atom": 81, "magnetic_order": "none"}, "notes_on_the_results": {"notes": ["By Löwdin's projections, Sn1's valence shell holds 1.37 s and 3.24 p electrons, of which the p orbital along the axis of Vzz holds 1.02 electrons, and the two across it 1.11 each on average; Sn2's valence shell holds 1.37 s and 3.22 p electrons, of which the p orbital along the axis of Vzz holds 0.99 electrons, and the two across it 1.12 each on average; Sn3's valence shell holds 1.35 s and 3.15 p electrons, of which the p orbital along the axis of Vzz holds 0.88 electrons, and the two across it 1.14 each on average. These counts move charge from anions to cations, so they compare only between sites with like neighbours, and to about 0.03 electron. In our tests such counts followed large changes of a gradient, but not always those of about 10%. In a few test crystals an s electron was worth about +3.6 mm/s of shift, and a p electron −0.4."]}, "run_times": {"this_property": ["r²SCAN single point with electric field gradients, 2 runs (18 atoms): 40 s (480 k-points) and 41 s (240 k-points) on 16 vCPUs.", "r²SCAN single point (18 atoms, 240 k-points): 29 s on 16 vCPUs (AMD EPYC).", "Together these used 29 vCPU-minutes."]}}